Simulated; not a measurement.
{"formula": "PbIn2NpBr8", "space_group": "P2/m", "property": "effective masses", "method": {"name": "r²SCAN+rVV10 without spin–orbit coupling or phonons, as the bare bands' conductivity masses, averaged over each edge's carriers at 300 K", "program": "The DFT code and BoltzTraP2 26.3.1", "known_error": "We have no test on magnets or on bands as narrow as its electrons', whose masses depend strongly on the functional, and whose real carriers often hop as small polarons."}, "notes": ["A carrier's mass is the harmonic mean over directions.", "The distance to the next band is the least at one k-point, among the states within 0.1 eV of the edge.", "The moments are held in their order, which a real crystal may have lost at 300 K. Another order, even of nearly the same energy, can halve or double a heavy mass.", "Values are capped at 50 mₑ. A heavier mass is only rough, and the interpolation's noise can make it far too light.", "In reality an actinide's 5f bands are much changed by spin–orbit coupling and by correlation, which are left out, so the figures for any edge that is made of them are only a rough guide.", "The remaining notes are on the crystal's structure and ground state.", "A partly filled 5f shell has several states in r²SCAN, and a calculation can end in one that is up to 0.1 eV per atom above the lowest, with another gap and another ranking of the magnetic orders.", "The ground state's moments on neptunium are the spins alone, without the orbital moments that spin–orbit coupling brings. The real moments on neptunium, and their order, may be quite different, or they may vanish.", "r²SCAN puts the filled 5f levels of neptunium too high and the empty ones too low, so the real gap may be much wider than r²SCAN's, as it was by 1.5 to 2 eV in our tests of three dioxides.", "r²SCAN+rVV10 can choose the wrong magnetic order, or give one to a crystal that really has none."], "caution": "Some of these results are doubtful; see the notes after them.", "values": {"electron_mass_mₑ": 9.0, "electron_masses_by_direction_mₑ": {"normal to the bc plane": 3.2, "along b": "over 50", "along c": "over 50"}, "electron_density_of_states_mass_mₑ": 6.6, "effective_density_of_conduction_states_at_300_K_per_cm3": 4.3e+20, "distance_to_the_next_conduction_band_of_its_spin_eV": 0.0, "hole_mass_mₑ": 1.2, "hole_masses_by_direction_mₑ": {"at 18° from the normal to the ab plane": 0.72, "along b": 1.6, "at 18° from a": 2.3}, "hole_density_of_states_mass_mₑ": 1.5, "effective_density_of_valence_states_at_300_K_per_cm3": 4.7e+19, "distance_to_the_next_valence_band_of_its_spin_eV": 0.15}, "structure": {"cell": {"a": 6.829, "b": 8.719, "c": 7.455, "beta": 90.76}, "sites": [["Pb", "1a", 0, 0, 0], ["In", "2l", 0.5, 0.2492, 0.5], ["Np", "1b", 0, 0.5, 0], ["Br", "2m", 0.2454, 0, 0.3363], ["Br", "2n", 0.1959, 0.5, 0.3189], ["Br", "4o", 0.2488, 0.2686, 0.8723]], "relaxed_in": "r²SCAN+rVV10", "starting_structure": "a calculated one from the Alexandria database"}, "ground_state": {"method": "r²SCAN+rVV10", "program": "dft", "energy_above_hull_meV_per_atom": 129, "magnetic_order": "antiferromagnetic"}, "notes_on_the_results": {"notes": ["Electrons: 3.19 mₑ normal to the bc plane, 93 along b and 98 along c, with a harmonic mean of 8.98. Their density-of-states mass, with all bands and valleys, is 6.61 mₑ. At the edge's own wavevector, the next band of its spin lies 0.11 eV higher. Among the states within 0.1 eV of the edge, that vertical distance falls to zero.", "The gap of these bands, 0.49 eV, is well under HSE06's, 1.07, so their edges may be other states than the real ones, or have other shapes.", "The magnetic cell is twice as large as the crystal's primitive cell. That folds the bands, so the next band can be the same one, brought from another wavevector."]}, "run_times": {"this_property": ["r²SCAN+rVV10 single point with band energies, 2 runs (24 atoms, 48 k-points, bands at 25 k-points, spin-polarised): 3.8 to 4.5 min each on 16 vCPUs (Intel Xeon).", "r²SCAN+rVV10 single point with band energies, 5 runs (24 atoms, 48 k-points, spin-polarised): from 4.8 min (bands at 25 k-points) to 13 min (bands at 320 k-points) on 32 vCPUs (Intel Xeon), summing to 38 min.", "BoltzTraP2, band interpolation and Boltzmann transport (24 atoms, 16 bands, 422 irreducible k-points): 6 s on 4 vCPUs (AMD EPYC).", "Together these used 23 vCPU-hours."]}}